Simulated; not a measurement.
{"material": "amorphous Al₅₀Si₂₄Zr₁₄Hf₁₂ oxynitride with 9% N", "family": "amorphous high-κ oxides", "design": {"base": "Al", "second": "Hf", "second_percent": 12, "third": "Zr", "third_percent": 14, "fourth": "Si", "fourth_percent": 24, "nitrogen": 9}, "nominal_atomic_percent": {"Al": 18.69, "Hf": 4.49, "N": 5.64, "O": 56.98, "Si": 8.97, "Zr": 5.23}, "method": "One cell of this glass, which learned potentials quenched from the melt and DFT then relaxed. One cell's values scatter about the glass's. Springs kept the hot anions from pairing. So fast a quench leaves more disorder than a real glass has, and the composition may really crystallise or unmix. VASP then calculated the cells in r²SCAN+rVV10 at one k-point, without spin. A cell counts as relaxed if no force is over 0.15 eV/Å. A learned potential proposes how the ions follow a strain or a field, and directions in which it slides are pinned. That can leave one cell's modulus a fifth too high. The moduli are Voigt's averages, an upper bound. Neighbours are counted within 1.32 times the cation's usual distance to its three nearest anions, and their means are over the cations. The mean bond length averages each kind of bond's median. The formation energy is from the elements' crystals and molecules, whose runs had their own cutoff and k-meshes, with no correction. The electrons' responses are plain r²SCAN's. The spectrum is of independent electrons on a finer mesh, with the empty bands raised by HSE06's shift. Tauc's line is fitted where α is 30,000 to 200,000 per cm, and no gap is given where it ends well below the cells' lowest transitions. The index is at 633 nm, from ε∞ in a finite field, with that spectrum's dispersion.", "check_against_measurements": {"summary": "Against measurements on dense films and bulk glasses of oxides and oxynitrides, this method's mean error, and its root-mean-square error in a change, were: density 1% low and 5% (45 cases); Young's modulus 18% low and 21% (29 cases); index 1% high and 3% (34 cases); dielectric constant κ 3% low and 37% (76 cases); Tauc gap 13% low and 23% (31 cases, and 1 with no value). Over amorphous materials of all sorts, they were 1% high and 2% for 50 bond lengths, and 1% high and 13% for 53 coordination numbers. No formation energy or thermal conductivity was compared.", "properties": {"density": {"bar": "met", "least_change_taken_as_resolved": "12%"}, "Young's modulus": {"bar": "missed, with an error in a change of 21% (23% among films), against a bar of 11% and 64% for predicting no change", "least_change_taken_as_resolved": "26%"}, "refractive index": {"bar": "missed, with an error in a change of 4.1% among films, against a bar of 3.5% and 19% for predicting no change", "least_change_taken_as_resolved": "7%"}, "dielectric constant κ": {"bar": "missed, with an error in a change of 37% (45% among films), against a bar of 15% and 90% for predicting no change", "least_change_taken_as_resolved": "57%"}, "Tauc gap": {"bar": "missed, with an error in a change of 23%, against a bar of 9% and 39% for predicting no change", "least_change_taken_as_resolved": "26%"}, "mean bond length": {"bar": "missed, with an error in a change of 2.7% among films, against a bar of 2% and 22% for predicting no change", "least_change_taken_as_resolved": "4%"}, "mean coordination number": {"bar": "missed, with an error in a change of 13% (15% among films), against a bar of 10% and 69% for predicting no change", "least_change_taken_as_resolved": "17%"}}}, "atoms_in_the_cell": {"Al": 20, "Hf": 5, "N": 6, "O": 59, "Si": 9, "Zr": 5}, "density_g_per_cm3": 4.227, "youngs_modulus_gpa": 125.056, "mean_coordination": 4.897, "mean_bond_length_angstrom": 1.896, "formation_energy_ev_per_atom": -3.077, "static_dielectric_constant": 9.866, "refractive_index": 1.805, "tauc_gap_ev": 4.966, "bulk_modulus_gpa": 99.095, "shear_modulus_gpa": 48.484, "electronic_dielectric_constant": 3.184, "hse06_gap_between_levels_at_gamma_ev": 4.88, "failures": [], "structure_from_the_learned_potential": {"cubic_cell_side_angstrom": 10.782, "positions_angstrom": {"Al": [[7.202, 9.174, 8.399], [0.084, 9.809, 2.222], [10.028, 4.614, 3.839], [8.402, 3.454, 8.74], [1.574, 1.782, 6.918], [2.308, 3.501, 3.946], [8.68, 8.454, 0.629], [3.876, 10.609, 5.472], [10.592, 6.008, 1.54], [5.089, 3.31, 2.384], [10.302, 8.994, 9.191], [4.6, 4.492, 6.617], [0.24, 1.701, 4.393], [1.274, 7.429, 7.738], [5.238, 6.403, 9.326], [9.392, 3.478, 0.686], [8.73, 8.493, 6.137], [9.415, 0.614, 7.537], [9.644, 0.258, 0.039], [3.571, 0.663, 10.575]], "Hf": [[2.97, 8.358, 3.33], [0.852, 9.93, 5.633], [5.411, 8.698, 0.405], [4.865, 7.926, 6.57], [9.107, 6.375, 9.109]], "N": [[5.555, 6.685, 4.947], [3.462, 4.797, 5.11], [8.498, 8.345, 9.426], [9.858, 4.187, 9.722], [7.998, 7.691, 4.565], [2.452, 0.187, 6.832]], "O": [[9.044, 7.022, 7.063], [4.652, 9.016, 4.822], [8.526, 10.008, 6.962], [5.129, 10.73, 0.247], [3.872, 2.221, 9.864], [10.729, 0.917, 6.298], [4.549, 8.819, 2.189], [1.519, 5.94, 1.187], [10.059, 0.075, 9.08], [4.716, 1.058, 4.59], [2.479, 9.982, 4.47], [10.162, 6.444, 3.259], [8.601, 2.202, 7.486], [1.735, 2.389, 5.27], [1.039, 4.822, 4.366], [10.182, 4.317, 2.055], [1.429, 8.739, 2.292], [3.563, 3.408, 7.541], [4.295, 4.883, 9.633], [4.662, 9.964, 7.143], [0.411, 8.994, 7.471], [5.677, 4.384, 3.587], [1.167, 2.375, 2.937], [3.01, 10.214, 9.482], [8.141, 4.898, 7.776], [6.807, 5.777, 9.993], [3.898, 6.32, 2.804], [2.927, 8.252, 7.663], [6.274, 4.08, 6.198], [10.747, 0.633, 1.444], [8.85, 1.871, 0.051], [5.872, 1.755, 2.303], [0.229, 7.194, 9.126], [0.068, 0.004, 3.895], [6.931, 0.088, 8.937], [2.551, 0.953, 1.144], [9.788, 2.918, 4.511], [2.041, 4.233, 9.731], [4.295, 7.008, 0.067], [7.237, 1.704, 4.594], [1.46, 5.918, 6.874], [2.261, 7.272, 4.891], [5.68, 8.223, 9.14], [6.875, 3.138, 9.702], [8.032, 10.334, 0.574], [8.549, 4.939, 4.88], [6.667, 10.256, 3.502], [10.365, 9.328, 0.243], [5.009, 6.061, 7.518], [9.4, 6.73, 0.499], [0.619, 2.686, 0.301], [10.293, 8.47, 5.047], [5.3, 4.198, 0.898], [7.825, 4.135, 1.105], [6.974, 8.061, 1.464], [6.82, 8.177, 6.866], [9.406, 8.804, 2.485], [3.329, 3.681, 2.446], [0.855, 2.495, 8.323]], "Si": [[0.607, 3.444, 9.594], [6.675, 4.377, 0.045], [1.203, 1.702, 1.467], [1.995, 5.751, 5.369], [4.676, 5.546, 4.062], [6.088, 0.955, 3.731], [3.471, 3.592, 9.139], [3.192, 9.917, 7.935], [9.464, 7.812, 3.771]], "Zr": [[7.388, 6.065, 6.087], [6.863, 1.014, 10.593], [7.986, 3.077, 5.66], [3.324, 5.398, 0.927], [6.282, 8.348, 3.515]]}}, "structure_relaxed_by_dft": {"cubic_cell_side_angstrom": 10.758, "positions_angstrom": {"Al": [[7.182, 9.173, 8.371], [0.071, 9.785, 2.2], [10.003, 4.609, 3.838], [8.39, 3.434, 8.732], [1.589, 1.78, 6.906], [2.3, 3.487, 3.94], [8.648, 8.438, 0.626], [3.88, 10.591, 5.453], [10.56, 6.001, 1.538], [5.062, 3.299, 2.363], [10.287, 8.974, 9.178], [4.588, 4.457, 6.604], [0.237, 1.69, 4.404], [1.283, 7.412, 7.734], [5.221, 6.392, 9.287], [9.372, 3.477, 0.692], [8.687, 8.472, 6.128], [9.406, 0.613, 7.518], [9.611, 0.269, 0.038], [3.565, 0.649, 10.573]], "Hf": [[2.965, 8.33, 3.326], [0.853, 9.893, 5.606], [5.389, 8.672, 0.383], [4.859, 7.912, 6.552], [9.079, 6.366, 9.087]], "N": [[5.544, 6.671, 4.93], [3.454, 4.78, 5.102], [8.472, 8.339, 9.408], [9.846, 4.195, 9.704], [7.97, 7.679, 4.552], [2.463, 0.186, 6.817]], "O": [[9.037, 7.002, 7.051], [4.659, 9.004, 4.801], [8.504, 9.99, 6.95], [5.117, 10.695, 0.264], [3.881, 2.207, 9.871], [10.714, 0.909, 6.282], [4.523, 8.785, 2.16], [1.506, 5.937, 1.183], [10.039, 0.078, 9.062], [4.701, 1.063, 4.538], [2.485, 9.963, 4.458], [10.134, 6.428, 3.256], [8.595, 2.194, 7.475], [1.741, 2.379, 5.262], [1.031, 4.811, 4.374], [10.158, 4.309, 2.055], [1.404, 8.702, 2.312], [3.551, 3.365, 7.523], [4.316, 4.859, 9.581], [4.673, 9.942, 7.119], [0.425, 8.982, 7.466], [5.657, 4.358, 3.572], [1.151, 2.374, 2.943], [3.016, 10.176, 9.472], [8.12, 4.876, 7.769], [6.798, 5.783, 9.961], [3.878, 6.304, 2.801], [2.931, 8.232, 7.642], [6.256, 4.054, 6.186], [10.694, 0.646, 1.451], [8.829, 1.887, 0.03], [5.872, 1.757, 2.25], [0.233, 7.185, 9.12], [0.072, 10.756, 3.885], [6.895, 0.101, 8.925], [2.531, 0.93, 1.157], [9.765, 2.915, 4.511], [2.061, 4.221, 9.734], [4.276, 6.987, 0.048], [7.231, 1.699, 4.555], [1.459, 5.886, 6.889], [2.26, 7.259, 4.911], [5.651, 8.204, 9.089], [6.852, 3.14, 9.681], [8.007, 10.328, 0.582], [8.522, 4.933, 4.869], [6.653, 10.235, 3.442], [10.342, 9.319, 0.256], [5.002, 6.039, 7.481], [9.366, 6.719, 0.502], [0.623, 2.689, 0.308], [10.269, 8.443, 5.043], [5.279, 4.215, 0.897], [7.807, 4.139, 1.103], [6.952, 8.029, 1.435], [6.82, 8.154, 6.847], [9.367, 8.788, 2.48], [3.306, 3.668, 2.433], [0.87, 2.489, 8.314]], "Si": [[0.613, 3.446, 9.579], [6.655, 4.384, 0.044], [1.188, 1.699, 1.476], [1.994, 5.731, 5.377], [4.667, 5.531, 4.053], [6.081, 0.957, 3.686], [3.48, 3.566, 9.123], [3.201, 9.898, 7.917], [9.435, 7.796, 3.765]], "Zr": [[7.364, 6.042, 6.095], [6.833, 1.035, 10.585], [7.974, 3.06, 5.647], [3.306, 5.377, 0.911], [6.266, 8.324, 3.487]]}}, "run_times": ["melt and quench on the learned potential PET-MAD-S 1.6 (with VASP's single points, to correct its pressure), 6 runs (99 to 104 atoms): 2,924 to 10,960 s each on 4 vCPUs (AMD EPYC, Intel Xeon).", "r²SCAN+rVV10 relaxation in VASP, 6 runs (99 to 104 atoms): 203 to 682 s each on 16 vCPUs (AMD EPYC, Intel Xeon).", "r²SCAN response to a field in VASP, 4 runs (99 to 104 atoms): 760 to 1,823 s each on 16 vCPUs (AMD EPYC, Intel Xeon).", "r²SCAN+rVV10 force constants in VASP, 4 runs (99 to 104 atoms): 438 to 741 s each on 16 vCPUs (AMD EPYC).", "r²SCAN+rVV10 elastic constants in VASP, 6 runs (99 to 104 atoms): 614 to 1,109 s each on 16 vCPUs (AMD EPYC, Intel Xeon).", "HSE06 levels in VASP, 4 runs (99 to 104 atoms): 147 to 191 s each on 16 vCPUs (AMD EPYC).", "r²SCAN optical spectrum in VASP, 4 runs (99 to 104 atoms): 413 to 859 s each on 16 vCPUs (AMD EPYC, Intel Xeon)."]}